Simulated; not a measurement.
{"formula": "Cs2NaTbCl6", "space_group": "Fm-3m", "property": "relaxed structure and formation energy", "method": {"name": "r²SCAN+rVV10", "program": "our DFT code", "known_error": "On compounds with a large volume per atom in our tests, it missed measured formation enthalpies by 0.06 eV per atom and volumes by 1.7% on average. Its competing phases and elements may have used one too. Put on one zero, their energies agreed within 0.13 meV per atom in nine of ten, but about one magnetic run in fifty ended in another state."}, "notes": ["A learned potential took the relaxation's first steps, and DFT finished it. No distortion of lower symmetry was looked for, except any that an order of spins or orbitals brings, so the crystal may be unstable against one.", "The hull is built from a list of measured and predicted phases of these elements, in the same method. Most of those were relaxed by a learned potential and then loosely by DFT, which in a few left the potential's cell as it was.", "Our list of phases has no other structure of this formula, so none was compared.", "Tb is calculated as trivalent, with its 4f electrons held in the core, so their moment and levels are left out. Its PAW file is pslibrary's, regenerated with an added f projector that was set by agreement with VASP.", "The gap in r²SCAN+rVV10 is usually too narrow, but the 4f levels that are left out, above all Pr's and Tb's, can really lie inside a wide gap, and make the real one narrower still."], "values": {"formation_energy_eV_per_atom": -2.539, "energy_above_hull_meV_per_atom": 0, "band_gap_eV": 5.66, "gap_is_direct": true, "least_direct_gap_eV": 5.66, "density_g_per_cm3": 3.62, "volume_Å3_per_atom": 30.26, "magnetic_order_without_4f_moments": "none", "dimensions_of_bonding": 3, "is_polar": false, "nearest_neighbours_Å": {"Tb–Cl": 2.63, "Na–Cl": 2.7, "Cs–Cl": 3.77}, "neighbours": {"Cs": "12 Cl at 3.77 Å [CsCl₁₂ cuboctahedron]", "Na": "6 Cl at 2.70 Å [NaCl₆ octahedron]", "Tb": "6 Cl at 2.63 Å [TbCl₆ octahedron]", "Cl": "1 Tb at 2.63 Å, 1 Na at 2.70 Å and 4 Cs at 3.77 Å"}, "lowest_mixture_of_other_formulas": [{"formula": "Cs2TbCl5", "space_group": "Pnma", "share_of_atoms": 0.8, "formation_energy_eV_per_atom": -2.601, "structure_is_by_analogy": true}, {"formula": "NaCl", "space_group": "Fm-3m", "share_of_atoms": 0.2, "formation_energy_eV_per_atom": -2.147, "structure_is_from": "the Materials Project"}], "energy_above_that_mixture_meV_per_atom": -29}, "measured": ["Measured on Cs2NaTbCl6 (Fm-3m): optical gap 5.08 eV (nanostructure, UV-vis absorption)."], "structure": {"cell": {"a": 10.658}, "sites": [["Cs", "8c", 0.25, 0.25, 0.25], ["Na", "4a", 0, 0, 0], ["Tb", "4b", 0.5, 0.5, 0.5], ["Cl", "24e", 0.2535, 0, 0]], "relaxed_in": "r²SCAN+rVV10", "before_relaxation": {"source": "a calculated one from the Materials Project", "space_group": "Fm-3m", "cell": {"a": 10.936}, "sites": [["Cs", "8c", 0.25, 0.25, 0.25], ["Na", "4a", 0, 0, 0], ["Tb", "4b", 0.5, 0.5, 0.5], ["Cl", "24e", 0.2571, 0, 0]]}}, "notes_on_the_results": {"notes": ["The formation energy is relative to bcc Cs, bcc Na, hcp Tb (with weak ferromagnetic 5d moments in r²SCAN+rVV10; another order or stacking of that metal may lie slightly lower) and Cl₂ molecules.", "The relaxed crystal is itself among the listed phases, one from the Materials Project, and the Materials Project or the COD lists a sample in its space group.", "Formation energies here have false steps from one lanthanide to the next. The energy above the hull mostly cancels these steps. These calculations overstate the lanthanides' contraction. In our r²SCAN tests against measured cells, insulators' volumes were typically 2% too large with Pr or Nd and 1 to 2% too small with Dy to Tm, against 0.5% too large with Y, La or Lu.", "No moments survive from a start with parallel spins.", "The band gap is direct, at Γ."]}, "run_times": {"relaxation_and_ground_state": ["Our DFT code, r²SCAN+rVV10 single point, 2 runs (10 atoms): 7 s (5×5×5 k-mesh) and 9 s (3×3×3 k-mesh, spin-polarised) on 4 vCPUs (AMD EPYC).", "Our DFT code, r²SCAN+rVV10 relaxation (10 atoms, 3×3×3 k-mesh, 5 steps): 8 s on 4 vCPUs (AMD EPYC).", "Our DFT code, r²SCAN+rVV10 single point with band energies, 2 runs (10 atoms, 3×3×3 k-mesh): 5 s (bands at 2 k-points) and 8 s (bands at 20 k-points) on 4 vCPUs (AMD EPYC).", "Together these used 2.5 vCPU-minutes."]}}